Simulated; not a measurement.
{"formula": "Li2Nb4O11", "space_group": "C2/m", "property": "effective masses", "method": {"name": "r²SCAN+rVV10 without spin–orbit coupling or phonons, as the bare bands' conductivity masses, averaged over each edge's carriers at 300 K", "program": "The DFT code and BoltzTraP2 26.3.1", "known_error": "We have no test on bands as narrow as its holes', whose masses depend strongly on the functional, and whose real carriers often hop as small polarons, while in our tests the electrons' masses of 12 semiconductors were 8% off HSE06's."}, "notes": ["A carrier's mass is the harmonic mean over directions.", "The distance to the next band is the least at one k-point, among the states within 0.1 eV of the edge.", "Values are capped at 50 mₑ. A heavier mass is only rough, and the interpolation's noise can make it far too light.", "Coordinates of k are in the reciprocal axes of the conventional cell.", "The remaining notes are on the crystal's structure and ground state.", "In a wide-gap oxide of Ti, V, Nb, Ta, Mo or W, the gap in r²SCAN+rVV10 is typically 0 to 15% below the measured edge of absorption, by our tests."], "structure": {"cell": {"a": 15.496, "b": 3.727, "c": 11.072, "beta": 133.59}, "sites": [["Li", "4i", 0.1476, 0, 0.8539], ["Nb", "4i", 0.1709, 0, 0.1832], ["Nb", "4i", 0.3867, 0, 0.6141], ["O", "2a", 0, 0, 0], ["O", "4i", 0.1585, 0, 0.3914], ["O", "4i", 0.2179, 0, 0.0765], ["O", "4i", 0.3433, 0, 0.4117], ["O", "4i", 0.3391, 0, 0.7653], ["O", "4i", 0.4564, 0, 0.2345]], "relaxed_in": "r²SCAN+rVV10", "starting_structure": "a calculated one from the Alexandria database"}, "values": {"electron_mass_mₑ": 1.6, "electron_masses_by_direction_mₑ": {"along b": 0.69, "normal to the ab plane": 2.7, "along a": "over 50"}, "electron_density_of_states_mass_mₑ": 3.4, "effective_density_of_conduction_states_at_300_K_per_cm3": 1.6e+20, "conduction_bottom_at": "zone-boundary point k = (1, 0, 0)", "distance_to_the_next_conduction_band_eV": 0.9, "hole_mass_mₑ": 7.2, "hole_masses_by_direction_mₑ": {"along b": 2.5, "at 8° from the normal to the bc plane": "over 50", "at 8° from c": "over 50"}, "hole_density_of_states_mass_mₑ": 11, "effective_density_of_valence_states_at_300_K_per_cm3": 9.2e+20, "valence_top_at": "near k = (0.99, 0.5, −0.5)", "distance_to_the_next_valence_band_eV": 0.13}, "ground_state": {"method": "r²SCAN+rVV10", "program": "dft", "energy_above_hull_meV_per_atom": 100, "magnetic_order": "none"}, "notes_on_the_results": {"notes": ["Electrons, whose edge lies at the zone-boundary point k = (1, 0, 0): 0.69 mₑ along b, 2.70 normal to the ab plane and 1100 along a, with a harmonic mean of 1.65. Their density-of-states mass, with all bands and valleys, is 3.43 mₑ. At the edge's own wavevector, the next band lies 0.98 eV higher. Among the states within 0.1 eV of the edge, that vertical distance falls to about 0.90 eV.", "Holes, whose edge lies at a point near k = (0.99, 0.5, −0.5): 2.47 mₑ along b, 140 at 8° from the normal to the bc plane and 280 at 8° from c, with a harmonic mean of 7.21. Their density-of-states mass, with all bands and valleys, is 11.0 mₑ. At the edge's own wavevector, the next band lies 0.28 eV lower. Among the states within 0.1 eV of the edge, that vertical distance falls to about 0.13 eV.", "The remaining notes are on the crystal's structure and ground state.", "Another structure of this formula, one from the Materials Project in space group C2/c, lies 45 meV per atom below the crystal."]}, "run_times": {"this_property": ["r²SCAN+rVV10 single point with band energies, 5 runs (17 atoms, 48 k-points): from 8 s (bands at 85 k-points) to 16 s (bands at 320 k-points) on 16 vCPUs (AMD EPYC), summing to 59 s.", "r²SCAN+rVV10 single point with band energies (17 atoms, 48 k-points, bands at 1 k-point): 6 s on 4 vCPUs (AMD EPYC).", "BoltzTraP2, band interpolation and Boltzmann transport (17 atoms, 5 bands, 461 irreducible k-points): 9 s on 4 vCPUs (Intel Xeon).", "Together these used 17 vCPU-minutes."]}}